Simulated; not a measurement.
{"formula": "Hf4CuZn3", "space_group": "P4/mmm", "property": "relaxed structure and formation energy", "method": {"name": "r²SCAN", "program": "dft", "known_error": "On alloys and other crystals with few anions or none in our tests, it missed measured formation enthalpies by 0.05 eV per atom and volumes by 1.5% on average. Its competing phases and elements may have used any of our builds. Put on one zero, their energies agreed within 0.13 meV per atom in nine of ten, but about one magnetic run in fifty ended in another state."}, "notes": ["A learned potential took the relaxation's first steps, and DFT finished it. No distortion of lower symmetry was looked for, except any that an order of spins or orbitals brings, so the crystal may be unstable against one.", "The values with spin–orbit coupling rest on a further run, with no atom moved and the spins started along c. All the others leave it out.", "The hull is built from a list of measured and predicted phases of these elements, in the same method. Most of those were relaxed by a learned potential and then loosely by DFT, which in a few left the potential's cell as it was.", "In our tests the cohesive energies of 22 transition metals missed by 0.4 eV per atom on average, and a compound carries its elements' errors in proportion.", "The states at the Fermi level are averaged over about 0.1 eV.", "A label such as Hf1 counts that element's sites, in the structure's order.", "The formation energy is relative to hcp Hf, fcc Cu and hcp Zn.", "Our list of phases has no other structure of this formula, so none was compared."], "caution": "Some of these results are doubtful; see the notes after them.", "values": {"formation_energy_eV_per_atom": -0.191, "energy_above_hull_meV_per_atom": 43, "cohesive_energy_eV_per_atom": 4.41, "band_gap_eV": 0.0, "states_at_fermi_level_per_eV_per_atom": 0.62, "unenhanced_sommerfeld_coefficient_mJ_per_K2_per_mol_of_atoms": 1.47, "density_g_per_cm3": 11.59, "volume_Å3_per_atom": 17.44, "magnetic_order": "antiferromagnetic", "kind_of_order_is_decided_in_this_method": false, "net_moment_μB_per_formula_unit": 0.0, "formation_energy_with_spin_orbit_eV_per_atom": -0.192, "band_gap_with_spin_orbit_eV": 0.0, "states_at_fermi_level_with_spin_orbit_per_eV_per_atom": 0.63, "dimensions_of_bonding": 3, "is_polar": false, "nearest_neighbours_Å": {"Hf–Cu": 2.8, "Hf–Zn": 2.84}, "neighbours": {"Hf1": "4 Cu at 2.80 Å, 4 Zn at 2.85 Å and 6 Hf (1 at 3.16, 4 at 3.26 and 1 at 3.32 Å)", "Hf2": "8 Zn at 2.84 Å and 6 Hf (4 at 3.26, 1 at 3.31 and 1 at 3.32 Å)", "Cu": "8 Hf at 2.80 Å, 2 Zn at 3.24 Å and 4 Cu at 3.26 Å", "Zn1": "8 Hf at 2.84 Å and 6 Zn (4 at 3.26 and 2 at 3.31 Å)", "Zn2": "8 Hf (4 at 2.84 and 4 at 2.85 Å), 1 Cu at 3.24 Å and 5 Zn (4 at 3.26 and 1 at 3.31 Å)"}, "lowest_mixture_of_other_formulas": [{"formula": "Hf2Zn", "space_group": "I4/mmm", "share_of_atoms": 0.422, "formation_energy_eV_per_atom": -0.202, "structure_is_from": "the Materials Project"}, {"formula": "HfCuZn", "space_group": "P-62m", "share_of_atoms": 0.375, "formation_energy_eV_per_atom": -0.256, "structure_is_from": "Alexandria"}, {"formula": "Hf6Zn7", "space_group": "R-3m", "share_of_atoms": 0.203, "formation_energy_eV_per_atom": -0.256, "structure_is_from": "OQMD"}], "energy_above_that_mixture_meV_per_atom": 43}, "structure": {"cell": {"a": 3.263, "c": 13.1}, "sites": [["Hf", "2g", 0, 0, 0.1205], ["Hf", "2g", 0, 0, 0.3737], ["Cu", "1c", 0.5, 0.5, 0], ["Zn", "1d", 0.5, 0.5, 0.5], ["Zn", "2h", 0.5, 0.5, 0.2475]], "relaxed_in": "r²SCAN", "before_relaxation": {"source": "a calculated one from the Alexandria database", "space_group": "P4/mmm", "cell": {"a": 3.262, "c": 13.377}, "sites": [["Hf", "2g", 0, 0, 0.1217], ["Hf", "2g", 0, 0, 0.3741], ["Cu", "1c", 0.5, 0.5, 0], ["Zn", "1d", 0.5, 0.5, 0.5], ["Zn", "2h", 0.5, 0.5, 0.2474]]}}, "notes_on_the_results": {"notes": ["The magnetic order is undecided, since the lowest states are too close to rank with confidence. DFT often gives a metal weak moments that the real one lacks, so this one's may not be real."]}, "run_times": {"relaxation_and_ground_state": ["The learned potential PET-MAD, first guess at the structure, which DFT may not use (8 atoms): 12 s on 4 vCPUs (AMD EPYC).", "r²SCAN single point, 11 runs: from 12 s (8 atoms, 64 k-points, spin-polarised) to 2.4 min (16 atoms, 128 k-points, spin-polarised, light settings) on 4 vCPUs (AMD EPYC), summing to 11 min.", "r²SCAN single point, 5 runs (16 atoms, spin-polarised): from 16 s to 31 s (both of those: 128 k-points, light settings) on 16 vCPUs (AMD EPYC), summing to 2.0 min.", "r²SCAN relaxation (8 atoms, 256 k-points, spin-polarised, 5 steps): 13 s on 16 vCPUs (AMD EPYC).", "r²SCAN single point with band energies (16 atoms, 338 k-points, bands at 100 k-points, spin-polarised): 46 s on 16 vCPUs (AMD EPYC).", "r²SCAN single point with density of states (16 atoms, 98 k-points, 784-point k-mesh for the density of states, spin-polarised): 38 s on 16 vCPUs (AMD EPYC).", "r²SCAN+SOC single point with density of states (16 atoms, 98 k-points, 784-point k-mesh for the density of states): 2.2 min on 16 vCPUs (AMD EPYC).", "Together these used 2.3 vCPU-hours."]}}